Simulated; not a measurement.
{"formula": "ScCuAuGa", "space_group": "F-43m", "property": "Mössbauer parameters", "of": {"nucleus": "197Au"}, "method": {"name": "r²SCAN", "program": "dft", "known_error": "In our tests on ten salts, and no alloy, its splittings missed the measured ones by 0.4 mm/s on average, and by as much where they were small."}, "notes": ["The parameters are for atoms at rest. They are calculated with harder PAW data than usual. Velocities are for the γ ray of 77.3 keV.", "The line was fitted to shifts from −1.47 to +2.45 mm/s, so one outside that range may be further off.", "The values leave out spin–orbit coupling."], "values": {"sites": {"Au": {"isomer_shift_mm_per_s": null, "quadrupole_splitting_mm_per_s": 0}}}, "structure": {"cell": {"a": 6.367}, "sites": [["Sc", "4a", 0, 0, 0], ["Cu", "4c", 0.25, 0.25, 0.25], ["Au", "4d", 0.75, 0.75, 0.75], ["Ga", "4b", 0.5, 0.5, 0.5]], "relaxed_in": "r²SCAN", "starting_structure": "a calculated one from the Open Quantum Materials Database"}, "ground_state": {"method": "r²SCAN", "program": "dft", "energy_above_hull_meV_per_atom": 103, "magnetic_order": "none"}, "notes_on_the_results": {"notes": ["At Au the isomer shift comes out as +4.63 mm/s.", "By Löwdin's projections, Au's d orbitals hold 9.56 electrons. These counts move charge from anions to cations, so they compare only between sites with like neighbours, and to about 0.03 electron.", "The isomer shift is against a source in Pt, from the density at the nucleus by a straight line that is fitted to the measured shifts of 12 sites. It misses those by nearly a fifth of their range, so the shift isn't given as a value."]}, "run_times": {"this_property": ["r²SCAN single point with electric field gradients, 2 runs (4 atoms, 800 eV cutoff): 44 s (18×18×18 k-mesh) and 95 s (25×25×25 k-mesh) on 4 vCPUs (AMD EPYC).", "r²SCAN single point (4 atoms, 15×15×15 k-mesh): 13 s on 4 vCPUs (AMD EPYC).", "Together these used 10 vCPU-minutes."]}}